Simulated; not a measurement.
{"material": "amorphous Al₀.₉Mg₀.₁O₁.₄₅ on Ge", "family": "amorphous insulators on silicon, germanium and other cubic channels", "design": {"channel": "Ge", "host": "Al", "guest": "Mg", "share": 0.1, "nitrogen": 0}, "what": "one cell of amorphous Al₀.₉Mg₀.₁O₁.₄₅", "formula": "Al46Mg5O74", "method": "Quenched from the melt with the learned potential PET-MAD, which also gave the vibrations, and relaxed with its cell in r²SCAN (our DFT code). The gap with vibrations is from one snapshot, so its difference from the gap at rest is noisy. A gap is at Γ. It passes over one filled level for every 20 anions, and up to as many empty ones that are spread over fewer than ten atoms. Our DFT code is version 0.2.0, and VASP is version 6.6.1, in our patched build r10. PET-MAD gives forces in two ways, as the gradient of its energy and by a quicker direct prediction, which needn't agree with it. This cell was quenched with the gradient, and the glasses in the method's own check against measurements with the direct forces. The optical permittivity is from r²SCAN in VASP.", "check_against_measurements": {"summary": "This method failed its check, against internal photoemission from one group on 12 channels and photoemission from seven groups on silicon. Between channels, a change in the insulator's conduction edge over the channel's valence edge was 0.68 eV off (root mean square), where 0.5 was allowed and predicting no change gives 0.70. A change of insulator was 0.69 eV off for electrons, against 0.64, and 0.87 for holes, against 0.92. Without silica, both were about twice as far off as predicting no change. Against internal photoemission, the conduction edges of insulators other than silica lay 0.5 eV too low on silicon, on average, and 0.5 eV too high on germanium. Barriers for holes were 0.7 eV too high on average, and Al₂O₃'s and HfO₂'s on silicon 0.9 to 2.3 eV too high. Nine of the alloy channels weren't compared, SiGe among them. The channel's gap, which the barrier for electrons subtracts, is unchecked, as are the density, the permittivity and the bonds.", "properties": {}}, "caveats": ["By our own rule, a cell is partly crystallised if its cations' strongest Bragg peak is over half a perfect crystal's. Glassy ones have 0.15 to 0.4 of it, and some lie between.", "The hybrid's gaps of these glasses can miss those of real films by about 2 eV either way. Silica's is 9.9 eV against a measured 8.9 (Afanas'ev and Stesmans, 2000)."], "quench_ps": 13.8, "partly_crystallised": false, "density_g_cm3": 2.977, "optical_permittivity_zz": 2.71, "gap_ev": {"r2scan": 4.271, "hse06": 5.355, "dielectric_dependent_pbe0": 7.286, "dielectric_dependent_pbe0_with_vibrations": 6.952}, "cations": {"Al": {"anions_around": 4.37, "median_bond_angstrom": 1.801}, "Mg": {"anions_around": 5.0, "median_bond_angstrom": 2.043}}, "largest_force_left_ev_angstrom": 0.039, "structure_from_learned_potential": {"lattice_angstrom": [[11.259, 0.0, 0.0], [0.0, 11.259, 0.0], [0.0, 0.0, 11.259]], "sites_fractional": [["Al", 0.5252, 0.7785, 0.1592], ["O", 0.3423, 0.4614, 0.733], ["O", 0.1706, 0.2784, 0.7174], ["O", 0.4324, 0.8404, 0.5825], ["Al", 0.4101, 0.6867, 0.9722], ["O", 0.0261, 0.8056, 0.4811], ["O", 0.8195, 0.5733, 0.6311], ["Al", 0.4362, 0.5908, 0.7442], ["Mg", 0.967, 0.5533, 0.7288], ["Mg", 0.7842, 0.5278, 0.2476], ["Al", 0.835, 0.7961, 0.8532], ["O", 0.947, 0.7381, 0.7606], ["O", 0.8338, 0.348, 0.9993], ["Al", 0.1373, 0.269, 0.5384], ["O", 0.5559, 0.7414, 0.0113], ["Al", 0.488, 0.0124, 0.3392], ["O", 0.4107, 0.7395, 0.8193], ["O", 0.5933, 0.1181, 0.2841], ["O", 0.8789, 0.6638, 0.2024], ["O", 0.0449, 0.8168, 0.0912], ["O", 0.9402, 0.5224, 0.3995], ["Al", 0.257, 0.9233, 0.2613], ["O", 0.3364, 0.0605, 0.278], ["Al", 0.7954, 0.0366, 0.9909], ["O", 0.7196, 0.9311, 0.0842], ["Al", 0.7905, 0.7936, 0.1511], ["O", 0.5211, 0.6817, 0.4345], ["O", 0.0352, 0.9596, 0.6642], ["Al", 0.1745, 0.5528, 0.9429], ["O", 0.3908, 0.2314, 0.6319], ["Al", 0.705, 0.6072, 0.7272], ["Al", 0.8748, 0.1533, 0.5108], ["O", 0.6592, 0.7499, 0.2377], ["Al", 0.8088, 0.2769, 0.1385], ["Al", 0.3329, 0.0897, 0.5941], ["O", 0.4489, 0.4501, 0.4885], ["Al", 0.3233, 0.3075, 0.7506], ["Al", 0.3023, 0.3832, 0.1396], ["O", 0.6789, 0.2899, 0.7604], ["O", 0.3945, 0.6859, 0.1526], ["Al", 0.6846, 0.1388, 0.7319], ["Al", 0.8277, 0.5905, 0.4801], ["Al", 0.0197, 0.6668, 0.1438], ["O", 0.3322, 0.6531, 0.6278], ["O", 0.1246, 0.2686, 0.3701], ["Al", 0.0474, 0.7705, 0.6418], ["O", 0.2366, 0.1216, 0.9707], ["Al", 0.6446, 0.7696, 0.3911], ["O", 0.609, 0.2662, 0.4824], ["Al", 0.6059, 0.4154, 0.1128], ["O", 0.2731, 0.2345, 0.1657], ["O", 0.6789, 0.1046, 0.8913], ["O", 0.9835, 0.2566, 0.5512], ["O", 0.9113, 0.0108, 0.4593], ["Mg", 0.9666, 0.3432, 0.3683], ["O", 0.7253, 0.5272, 0.8601], ["Al", 0.0397, 0.2938, 0.807], ["O", 0.1995, 0.1156, 0.5191], ["Al", 0.3748, 0.728, 0.4791], ["O", 0.6907, 0.3457, 0.2259], ["O", 0.2836, 0.6116, 0.416], ["O", 0.2729, 0.9251, 0.1039], ["Al", 0.8943, 0.8647, 0.4112], ["O", 0.1313, 0.6698, 0.2501], ["Al", 0.9237, 0.0342, 0.745], ["O", 0.3052, 0.9901, 0.7119], ["Al", 0.1612, 0.9534, 0.7593], ["Al", 0.6136, 0.0432, 0.142], ["O", 0.7903, 0.751, 0.4516], ["O", 0.4538, 0.4062, 0.1172], ["O", 0.2394, 0.6981, 0.9754], ["O", 0.602, 0.915, 0.4269], ["O", 0.7439, 0.1429, 0.105], ["O", 0.698, 0.5344, 0.4128], ["O", 0.4199, 0.2739, 0.8717], ["O", 0.1188, 0.9433, 0.9047], ["O", 0.0684, 0.2926, 0.9668], ["O", 0.5702, 0.5753, 0.6554], ["O", 0.277, 0.4453, 0.9953], ["O", 0.0821, 0.6182, 0.5984], ["O", 0.0457, 0.5422, 0.04], ["Mg", 0.0842, 0.6319, 0.4205], ["Al", 0.7698, 0.3754, 0.8538], ["O", 0.9336, 0.3594, 0.1922], ["Al", 0.1763, 0.8434, 0.0081], ["Al", 0.6731, 0.2373, 0.3492], ["Al", 0.4382, 0.4093, 0.9538], ["O", 0.8243, 0.2253, 0.38], ["O", 0.3553, 0.2869, 0.3921], ["O", 0.1315, 0.5292, 0.798], ["Al", 0.3395, 0.8116, 0.7037], ["Al", 0.305, 0.4457, 0.4139], ["O", 0.6783, 0.5487, 0.1002], ["O", 0.005, 0.1386, 0.8251], ["O", 0.2026, 0.4209, 0.5355], ["O", 0.3226, 0.8192, 0.3543], ["O", 0.2719, 0.4755, 0.2572], ["O", 0.1104, 0.9717, 0.2904], ["O", 0.5093, 0.9276, 0.2028], ["O", 0.4724, 0.5523, 0.9032], ["O", 0.9673, 0.0562, 0.0647], ["Al", 0.6808, 0.6439, 0.9672], ["Al", 0.5553, 0.1991, 0.9321], ["O", 0.6981, 0.7399, 0.804], ["O", 0.8529, 0.9531, 0.8605], ["Al", 0.2833, 0.6397, 0.2582], ["O", 0.6026, 0.3427, 0.9754], ["Al", 0.5367, 0.9557, 0.5634], ["O", 0.9203, 0.3916, 0.7894], ["Al", 0.3309, 0.0971, 0.0879], ["Al", 0.5676, 0.5446, 0.4979], ["Al", 0.2117, 0.5363, 0.6546], ["Al", 0.0839, 0.1155, 0.9649], ["O", 0.1843, 0.8046, 0.713], ["O", 0.4381, 0.0539, 0.4854], ["O", 0.8108, 0.7367, 0.9989], ["O", 0.585, 0.0373, 0.6778], ["O", 0.4909, 0.1109, 0.051], ["Al", 0.9808, 0.3944, 0.0445], ["O", 0.8795, 0.8871, 0.2542], ["Al", 0.002, 0.9482, 0.1775], ["O", 0.8194, 0.1074, 0.6553], ["Al", 0.2525, 0.197, 0.3187], ["Al", 0.4635, 0.2919, 0.5051], ["Mg", 0.0834, 0.9891, 0.4762]]}, "structure_after_r2scan": {"lattice_angstrom": [[11.357, -0.102, 0.12], [-0.102, 11.059, 0.084], [0.12, 0.084, 11.314]], "sites_fractional": [["Al", 0.5262, 0.7825, 0.1558], ["O", 0.3369, 0.4624, 0.7472], ["O", 0.168, 0.2779, 0.7189], ["O", 0.4184, 0.8486, 0.5699], ["Al", 0.411, 0.6964, 0.9691], ["O", 0.0239, 0.8028, 0.4833], ["O", 0.816, 0.5723, 0.6277], ["Al", 0.4345, 0.5947, 0.744], ["Mg", 0.959, 0.547, 0.7283], ["Mg", 0.7427, 0.5512, 0.2414], ["Al", 0.8351, 0.7935, 0.8541], ["O", 0.9437, 0.733, 0.7609], ["O", 0.8425, 0.3653, 0.0064], ["Al", 0.138, 0.2665, 0.5399], ["O", 0.5538, 0.7553, 0.0058], ["Al", 0.4906, 0.0201, 0.3401], ["O", 0.4106, 0.7457, 0.8135], ["O", 0.5932, 0.1288, 0.2794], ["O", 0.8733, 0.6587, 0.2011], ["O", 0.0517, 0.8152, 0.0972], ["O", 0.9455, 0.5189, 0.4082], ["Al", 0.2602, 0.9253, 0.2593], ["O", 0.3382, 0.0538, 0.3028], ["Al", 0.8016, 0.0357, 0.9939], ["O", 0.722, 0.9314, 0.0907], ["Al", 0.7915, 0.794, 0.1497], ["O", 0.5197, 0.6819, 0.4375], ["O", 0.0356, 0.9599, 0.6646], ["Al", 0.1715, 0.5567, 0.9441], ["O", 0.3876, 0.2327, 0.6353], ["Al", 0.7039, 0.6066, 0.7256], ["Al", 0.873, 0.1515, 0.5109], ["O", 0.6567, 0.7442, 0.2375], ["Al", 0.8133, 0.283, 0.14], ["Al", 0.3336, 0.0893, 0.5942], ["O", 0.4455, 0.4485, 0.4943], ["Al", 0.3196, 0.3023, 0.7558], ["Al", 0.3048, 0.379, 0.1422], ["O", 0.6643, 0.2735, 0.7738], ["O", 0.393, 0.6902, 0.1468], ["Al", 0.6879, 0.1221, 0.7377], ["Al", 0.8268, 0.5856, 0.4764], ["Al", 0.0187, 0.6628, 0.1529], ["O", 0.3314, 0.6514, 0.629], ["O", 0.1318, 0.2687, 0.3716], ["Al", 0.0452, 0.7668, 0.6426], ["O", 0.2403, 0.1361, 0.9511], ["Al", 0.6431, 0.7718, 0.3903], ["O", 0.6104, 0.2776, 0.4817], ["Al", 0.6036, 0.4089, 0.1045], ["O", 0.277, 0.2235, 0.1649], ["O", 0.686, 0.0919, 0.8956], ["O", 0.9857, 0.2504, 0.5493], ["O", 0.9113, 0.0091, 0.4587], ["Mg", 0.9712, 0.3419, 0.3672], ["O", 0.7213, 0.5261, 0.8581], ["Al", 0.0364, 0.2993, 0.8074], ["O", 0.2017, 0.1125, 0.5223], ["Al", 0.3718, 0.7245, 0.4765], ["O", 0.6938, 0.3556, 0.2238], ["O", 0.28, 0.6068, 0.4196], ["O", 0.274, 0.9407, 0.1002], ["Al", 0.896, 0.8618, 0.4102], ["O", 0.1299, 0.6597, 0.2548], ["Al", 0.9262, 0.0348, 0.746], ["O", 0.3059, 0.989, 0.7137], ["Al", 0.1596, 0.9528, 0.7576], ["Al", 0.6147, 0.0504, 0.1375], ["O", 0.7865, 0.7502, 0.4483], ["O", 0.4533, 0.39, 0.0997], ["O", 0.2417, 0.7036, 0.9716], ["O", 0.6002, 0.9188, 0.4246], ["O", 0.7514, 0.1461, 0.1041], ["O", 0.6943, 0.5347, 0.4133], ["O", 0.4268, 0.281, 0.8696], ["O", 0.1235, 0.9462, 0.9049], ["O", 0.0695, 0.2952, 0.9635], ["O", 0.5686, 0.5769, 0.6568], ["O", 0.2713, 0.4493, 0.0018], ["O", 0.0828, 0.6133, 0.6037], ["O", 0.048, 0.5454, 0.0454], ["Mg", 0.0873, 0.6243, 0.4271], ["Al", 0.761, 0.3708, 0.8669], ["O", 0.9484, 0.3398, 0.1931], ["Al", 0.1794, 0.8478, 0.0093], ["Al", 0.6751, 0.2456, 0.3497], ["Al", 0.4192, 0.4177, 0.9461], ["O", 0.8221, 0.2269, 0.3838], ["O", 0.3591, 0.2846, 0.3909], ["O", 0.1235, 0.5215, 0.8036], ["Al", 0.3352, 0.8135, 0.6994], ["Al", 0.3071, 0.4425, 0.416], ["O", 0.6548, 0.5551, 0.0936], ["O", 0.0037, 0.1401, 0.826], ["O", 0.205, 0.418, 0.5397], ["O", 0.3185, 0.8057, 0.341], ["O", 0.2872, 0.4757, 0.2579], ["O", 0.1137, 0.9719, 0.2899], ["O", 0.5113, 0.932, 0.2046], ["O", 0.4738, 0.5593, 0.9026], ["O", 0.9743, 0.0554, 0.0642], ["Al", 0.6714, 0.649, 0.9601], ["Al", 0.5675, 0.2054, 0.9156], ["O", 0.6977, 0.7405, 0.8038], ["O", 0.8597, 0.9505, 0.8643], ["Al", 0.2841, 0.6457, 0.2618], ["O", 0.6308, 0.3339, 0.9767], ["Al", 0.5359, 0.9571, 0.5616], ["O", 0.9084, 0.3819, 0.7861], ["Al", 0.3343, 0.1043, 0.0633], ["Al", 0.5656, 0.5424, 0.5015], ["Al", 0.2091, 0.5319, 0.6601], ["Al", 0.0869, 0.1193, 0.9601], ["O", 0.1812, 0.803, 0.7103], ["O", 0.4514, 0.071, 0.4913], ["O", 0.8052, 0.7355, 0.9989], ["O", 0.5895, 0.0204, 0.6825], ["O", 0.4945, 0.1142, 0.0402], ["Al", 0.9886, 0.3936, 0.0503], ["O", 0.8833, 0.8842, 0.2539], ["Al", 0.0067, 0.9496, 0.1788], ["O", 0.8206, 0.1029, 0.6573], ["Al", 0.2562, 0.1911, 0.3219], ["Al", 0.4637, 0.2862, 0.5045], ["Mg", 0.0814, 0.9904, 0.4765]]}, "run_times": ["r²SCAN and HSE06 on the channel's crystal in our DFT code (8 atoms): 44 s on 16 vCPUs (Intel Xeon).", "melt and quench of the insulator on the channel with PET-MAD, 10 runs (256 atoms): 741 to 1,658 s each on 16 vCPUs (AMD EPYC, Intel Xeon).", "r²SCAN relaxation of the stack in our DFT code, 10 runs (256 atoms): 198 to 446 s each on 16 vCPUs (AMD EPYC, Intel Xeon).", "melt, quench and vibrations of the glass with PET-MAD, on its energy's gradient, 6 runs (125 atoms): 2,507 to 2,859 s each on 4 vCPUs (Intel Xeon).", "r²SCAN relaxation of the glass in our DFT code, 6 runs (125 atoms): 58 to 301 s each on 16 vCPUs (AMD EPYC, Intel Xeon).", "levels of the glass in our DFT code, once with HSE06 and twice with dielectric-dependent PBE0, 6 runs (125 atoms): 125 to 426 s each on 16 vCPUs (AMD EPYC, Intel Xeon)."]}